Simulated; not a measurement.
{"formula": "SiC", "space_group": "P6_3mc", "property": "point defect", "of": {"defect": "interstitial Li"}, "method": {"name": "HSE06 supercell at one k-point, with the atoms relaxed from where r²SCAN left them after a search in PBEsol, and corrected for its size, with r²SCAN's changes of energy in a larger supercell of 156 atoms", "program": "VASP 6.6.1, with our DFT code for the band gap and the permittivities, and pydefect 0.10.1 for the correction", "known_error": "This sort of defect wasn't checked systematically, but donors' levels deeper than 0.1 eV were 0.3 eV from measured ones on average, and anion vacancies' 0.5 eV; those tests had no larger supercell and no relaxation in the hybrid."}, "notes": ["Charges from +1 to −1 were calculated, in a supercell of 64 atoms whose images lie 9.6 Å apart. There, at one mean-value k-point, away from Γ, VASP relaxed five defect structures with PBEsol, and then, with r²SCAN, the best at each charge that the defect held. A relaxation stops, often at its first step in the second functional, once it is predicted to gain under 4 meV more in the first or 8 meV in the second, and that gain is counted. One that runs out of steps may have up to 50 meV left. The size correction (after Kumagai and Oba) uses a static permittivity of 9.6 to 10.7 by axis.", "Only the nearest neighbours are listed, so longer bonds may be left out.", "The remaining notes are on the crystal's structure and ground state.", "The gap in r²SCAN is typically 20 to 30% too narrow, by our tests."], "caution": "Some of these results are doubtful; see the notes after them.", "structure": {"cell": {"a": 3.075, "c": 5.048}, "sites": [["Si", "2b", "1/3", "2/3", 0], ["C", "2b", "1/3", "2/3", 0.3758]], "relaxed_in": "r²SCAN", "starting_structure": "a measured one from the Crystallography Open Database"}, "values": {"host_band_gap_eV": 3.16, "stable_charges": [1, 0], "transition_levels": [{"charges": "+1/0", "above_valence_band_eV": 3.11, "below_conduction_band_eV": 0.05, "kind": "shallow donor"}]}, "ground_state": {"method": "r²SCAN", "program": "our DFT code", "energy_above_hull_meV_per_atom": 0, "magnetic_order": "none"}, "notes_on_the_results": {"notes": ["VASP then relaxed the perfect cell and two of the defect's structures in HSE06, on the same lattice. The perfect cell's atoms hardly moved. The valence-band top is the perfect cell's highest level, moved by r²SCAN's step from its k-point to the true top, and the gap of 3.2 eV is HSE06's by our DFT code.", "With r²SCAN, VASP also relaxed the states that are stable or nearly so in a larger supercell, of 156 atoms whose images lie 12.2 Å apart, and corrected them likewise. That changed their energies by −0.01 eV at +1. HSE06 wasn't run in that cell, and its energies at those charges are given the same changes.", "As the Fermi level rises through the gap, the defect's charge goes from +1 to 0. (+1/0) is shallow: no deeper state of its electron was found, and a hydrogen-like model with a calculated band mass of 0.35 free-electron masses binds it by roughly 0.048 eV. No negative state was found to be stable in the gap.", "Counting from the valence-band top, the study from r²SCAN's energies, in the same gap, has (+1/0) shallow, about 0.048 eV from the conduction-band bottom by a hydrogen-like model.", "At a charge of +1, it has 3 C at 1.95 Å and 6 Si at 2.19 to 2.35 Å.", "In HSE06 some of the charge is in a band at a charge of 0, so that state is left out.", "The defect's own relaxation in HSE06 gained 0.00 eV at +1.", "These further numbers aren't settled. A state at a charge of 0 isn't counted, since some of the charge is in a band. If it is counted, then by HSE06's own states, at +1 and 0, (+1/0) lies 0.47 eV inside the conduction band. The energy of so spread an electron depends on the cell. At its one k-point, the perfect crystal's lowest empty level lies 0.95 eV above the conduction-band bottom, and the electron gains up to 0.20 eV by exchange with itself.", "A shallow level's depth isn't the hybrid's own, since the model takes its mass and permittivity from the study in r²SCAN. HSE06 often makes so wide a gap too narrow, by a few tenths of an eV or, in the widest, by over 2 eV, so levels may lie further from one edge or both than is given, and one just inside the true gap may be missed.", "Another form of this crystal is 4 meV per atom lower, so this one may be unstable to a distortion that this supercell can't hold.", "The remaining notes are on the crystal's structure and ground state.", "Another structure of this formula is level with the crystal within the error of its estimate. The estimate rests on a stored DFT result in VASP's r²SCAN, shifted by a fit to the scale of our DFT code's r²SCAN. Only the shift depends on a structure that a learned potential relaxed."]}, "run_times": {"this_property": ["Our DFT code, r²SCAN single point (4 atoms, 320 k-points): 3 s on 4 vCPUs (AMD EPYC).", "Our DFT code, HSE06 single point with band energies (4 atoms, 320 k-points, bands at 1 k-point): 7 s on 16 vCPUs (AMD EPYC).", "Our DFT code, r²SCAN single point with band energies (4 atoms, 600 k-points, bands at 4 k-points): 3 s on 4 vCPUs (AMD EPYC).", "Our DFT code, r²SCAN DFPT Γ-point phonons, permittivity and Born charges with their ground state (4 atoms, 320 k-points, 320-point k-mesh for the density and further k-points of its own for the field's response): 12 s on 4 vCPUs (AMD EPYC).", "pydefect, finite-size charge corrections, 7 runs: 1 to 3 s each on 4 vCPUs (AMD EPYC), summing to 14 s.", "Its runs, timed or not, include those on the perfect crystal, and the semilocal search for the defect's structures."]}}